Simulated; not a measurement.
{"what": "The passage of one Pb atom through monolayer 1H-WSe₂ with no defect.", "series": ["Metals through monolayer 1H-WSe₂ with no defect (the metal changes)", "Pb through openings in monolayer 1H-WSe₂ (the opening changes)", "Pb through sheets with no defect (the sheet changes)"], "method": "Plane-wave PAW DFT in our DFT code, with a smooth cutoff about 450 eV, Gaussian smearing of 0.01 eV, a dipole correction and a search for lower electronic states at each minimum and top. Structures, and every value that names no other method, are from r²SCAN+rVV10 on Γ alone, at its own lattice constant. The values of HSE06+rVV10, rev-vdW-DF2, RPBE are single points at those structures, and not their own minima or saddles. HSE06's rVV10 has our DFT code's own fitted damping. RPBE has no dispersion. Each value under energies includes the change that r²SCAN+rVV10 gave on a Γ-centred 3×3 k-mesh. The periodic cell is neutral, with one guest, and the sheet free-standing, with no substrate, metal film or field. Energies are static, with no zero-point or thermal terms, and with collinear spin and no spin–orbit coupling.", "search": "The learned potential PET-MAD-S 1.6 proposed the structures: it dropped the atom on up to ten spots of each face (or of one, where they're alike) and put it at 16 random places in the sheet, all within 2.5 Å of the cell's middle, and relaxed 6 ways through, of which 2 had their minima relaxed in DFT. The minima and tops given here were then relaxed in r²SCAN+rVV10, with every atom free and the cell fixed, the tops by a climbing elastic band. The atom was also dropped on any of the usual sites that those lacked in r²SCAN+rVV10 itself. The path is the lowest over all those hops, which may be joined through copies by symmetry. Hops that looked far lower than the highest weren't climbed. No path was tried on which the atom stays behind in place of one of the sheet's, so a lower route may exist.", "lab_check": "The barriers are unchecked, as we found no measured one for a metal's passage through a known opening. Against related measurements, mostly on supported sheets or bulk crystals, r²SCAN+rVV10 missed two of our marks. Taking a top under the free atom's energy plus 0.3 eV as passable, it gave 4 of 5 reported outcomes (3 of them inferred with DFT's help), but not the only one that was blocked, Au at bilayer silica. For K on graphene it gave a binding 46% (0.46 eV) stronger, and a height just over 7% lower, than those on graphite, against marks of 25% and 7%. It met our marks on 6 bond lengths in graphene's holes (1.2% off on average; 4 are EXAFS fits of N-doped carbon powders) and on adatoms' sites and magnetism (5 of 6 right, but not Co's site).", "known_errors": "The search can miss a lower path or minimum. A second one, with other random starts and twice the effort, moved 5 of 58 random cases' barriers by over 0.1 eV: one down by 0.4 eV (53%), and four up by 8 to 14%. Another learned potential led DFT to a barrier over 0.1 eV lower in 2 of 27 (by 4 to 5%), and to such a deeper minimum in 1 of 28 (by 7% of its binding). Cells about twice as large moved 10 barriers by 0.05 eV on average (1.5% of their mean, but 45% of the smallest), and their binding energies by up to 7%, though the cases that depend most on the k-mesh weren't among them. In 4 cases VASP, on the same structures, differed by up to 0.02 eV in the barrier (at most 8%) and up to 0.13 eV in the binding energy (29% of that one).", "definitions": "A minimum counts if the guest has pulled none of the sheet's atoms from its place, or else only where no other was found. A landing is the lowest such one that an atom dropped from that side relaxed into, which can lie within the sheet, or at which the proposed paths stopped at over 2.2 Å from the middle on that side, if the way from there has the same top. A barrier is the path's top over that landing, so it leaves out the energy to get away again afterwards. The binding energy is the free atom's and the empty sheet's, less that of the deepest minimum that counts, which needn't lie on the path. A height is over the sheet's middle plane, as that lies about the atom. The solid metal is fcc Pb.", "empty_sheet": {"cell": "W27Se54", "unstrained_lattice_constant_A": 3.299, "faces_are_alike": true, "widest_straight_channel_radius_to_the_nuclei_A": 1.9, "cell_moment_muB": {"r²SCAN+rVV10": 0.0, "HSE06+rVV10": 0.0, "rev-vdW-DF2": 0.0, "RPBE": 0.0}, "highest_filled_and_lowest_empty_level_from_the_upper_vacuum_eV": {"r²SCAN+rVV10": [-5.34, -3.64], "HSE06+rVV10": [-5.56, -3.5]}}, "free_atom_moment_muB": {"r²SCAN+rVV10": 2.0, "HSE06+rVV10": 2.0, "rev-vdW-DF2": 2.0, "RPBE": 2.0}, "outcome": "In r²SCAN+rVV10 the cell's moment is 2 μB at the upper landing and 0 at the top, so the barrier assumes that the spin changes freely on the way.", "energies": {"barrier_from_above_eV": {"r²SCAN+rVV10": 6.45, "HSE06+rVV10": 6.09, "rev-vdW-DF2": 6.22, "RPBE": 6.76}, "binding_energy_eV": {"r²SCAN+rVV10": 0.92, "HSE06+rVV10": 0.95, "rev-vdW-DF2": 0.94, "RPBE": 0.42}, "top_over_the_free_atom_eV": {"r²SCAN+rVV10": 5.52, "HSE06+rVV10": 5.14, "rev-vdW-DF2": 5.28, "RPBE": 6.34}, "deepest_minimum_over_the_solid_metal_eV": {"r²SCAN+rVV10": 2.18}, "top_over_the_solid_metal_eV": {"r²SCAN+rVV10": 8.63}}, "agreement": {"barrier_from_above": "The 4 functionals span 0.67 eV (10% of r²SCAN+rVV10's value), and agree on the sign.", "binding_energy": "The 4 functionals span 0.53 eV (58% of r²SCAN+rVV10's value), and agree on the sign.", "top_over_the_free_atom": "The 4 functionals span 1.20 eV (22% of r²SCAN+rVV10's value), and agree on the sign."}, "rates": {"about": "log₁₀ of the passages a second of an atom at the upper landing, by Arrhenius's law with an assumed, and not calculated, attempt frequency of 10¹³ per second. It leaves out getting away on the far side, and the atom's leaving by easier ways.", "at_100_C": {"r²SCAN+rVV10": -74.1, "HSE06+rVV10": -69.3, "rev-vdW-DF2": -71.0, "RPBE": -78.3, "spread_in_decades": 9.0}, "at_400_C": {"r²SCAN+rVV10": -35.3, "HSE06+rVV10": -32.6, "rev-vdW-DF2": -33.6, "RPBE": -37.6, "spread_in_decades": 5.0}}, "landing_from_above": {"height_A": 4.43, "nearest_neighbours_A": {"Se": [2.8]}, "guest_hirshfeld_moment_muB": 1.49, "guest_bader_charge_e": 0.17, "largest_move_of_a_sheet_atom_A": 0.05, "cell_moment_muB": {"r²SCAN+rVV10": 2.0, "HSE06+rVV10": 2.0, "rev-vdW-DF2": 2.0, "RPBE": 2.0}, "highest_filled_and_lowest_empty_level_from_the_upper_vacuum_eV": {"r²SCAN+rVV10": [-4.32, -3.58], "HSE06+rVV10": [-4.47, -3.44]}}, "top_of_the_path": {"height_A": 1.54, "nearest_neighbours_A": {"Se": [2.49, 2.85, 2.85], "W": [2.79]}, "guest_hirshfeld_moment_muB": 0.0, "guest_bader_charge_e": 0.7, "sheet_bonds_opened": ["Se–W from 2.53 to 5.16 Å", "Se–W from 2.53 to 3.27 Å"], "sheet_bonds_made": ["Se–W from 4.16 to 2.67 Å", "Se–W from 4.16 to 2.85 Å"], "largest_move_of_a_sheet_atom_A": 1.5, "cell_moment_muB": {"r²SCAN+rVV10": 0.0, "HSE06+rVV10": 0.0, "rev-vdW-DF2": 0.0, "RPBE": 0.0}, "highest_filled_and_lowest_empty_level_from_the_upper_vacuum_eV": {"r²SCAN+rVV10": [-4.49, -4.13], "HSE06+rVV10": [-4.72, -4.0]}, "energy_of_bending_the_sheet_alone_eV": 7.63}, "path": {"about": "From above to below, in r²SCAN+rVV10, without the finer mesh. Energies count from the landing from above, and the images' include the smearing's entropy.", "steps": [{"minimum_eV": 0.0, "height_A": 4.43, "nearest_neighbours_A": {"Se": [2.8]}}, {"hop": "climbed", "top_eV": 6.45, "images_height_A": [4.43, 4.32, 4.07, 3.35, 2.68, 1.54, 0.86, 0.44, 0.0], "images_eV": [0.0, 0.12, 0.36, 1.94, 4.1, 6.45, 5.7, 5.27, 5.06], "images_cell_moment_muB": [2.0, 2.0, 2.0, 2.0, 2.0, 0.0, 0.0, 0.0, 0.0]}, {"minimum_eV": 5.06, "height_A": 0.0, "nearest_neighbours_A": {"W": [2.53, 2.82, 2.84], "Se": [2.56, 2.56]}}, {"hop": "a copy of another by symmetry", "top_eV": 6.45, "images_height_A": [-0.0, -0.44, -0.86, -1.54, -2.68, -3.35, -4.07, -4.32, -4.43], "images_eV": [5.06, 5.27, 5.7, 6.45, 4.1, 1.94, 0.36, 0.12, 0.0], "images_cell_moment_muB": [0.0, 0.0, 0.0, 0.0, 2.0, 2.0, 2.0, 2.0, 2.0]}, {"minimum_eV": 0.0, "height_A": -4.43, "nearest_neighbours_A": {"Se": [2.8]}}], "higher_paths_tops_eV": [6.63]}, "structures": {"about": "Cartesian positions in Å, from r²SCAN+rVV10, of the guest and of 24 of the sheet's atoms about its way.", "cell": [[14.846, 8.572, 0.0], [-14.846, 8.572, 0.0], [0.0, 0.0, 17.0]], "empty": ["W 3.30 1.90 0.00", "Se -3.30 3.81 1.67", "Se -3.30 3.81 -1.67", "W 0.00 1.90 0.00", "Se 1.65 0.95 1.67", "Se 1.65 0.95 -1.67", "W -1.65 4.76 0.00", "Se 0.00 3.81 1.67", "Se 0.00 3.81 -1.67", "W 1.65 4.76 0.00", "W 0.00 -3.81 0.00", "W -1.65 -0.95 0.00", "Se 0.00 -1.90 1.67", "Se 0.00 -1.90 -1.67", "W 1.65 -0.95 0.00", "Se 3.30 -1.90 1.67", "Se 3.30 -1.90 -1.67", "Se -3.30 -1.90 1.67", "Se -3.30 -1.90 -1.67", "Se -4.95 0.95 1.67", "Se -4.95 0.95 -1.67", "W -3.30 1.90 0.00", "Se -1.65 0.95 1.67", "Se -1.65 0.95 -1.67"], "landing_from_above": ["Pb -0.02 3.78 4.42", "W 3.29 1.91 0.00", "Se -3.30 3.81 1.67", "Se -3.31 3.81 -1.68", "W 0.00 1.88 -0.01", "Se 1.65 0.95 1.67", "Se 1.66 0.95 -1.68", "W -1.68 4.78 -0.01", "Se 0.00 3.81 1.62", "Se 0.00 3.81 -1.66", "W 1.68 4.78 -0.01", "W 0.00 -3.81 0.00", "W -1.65 -0.95 0.00", "Se 0.00 -1.90 1.67", "Se 0.00 -1.91 -1.66", "W 1.65 -0.95 0.00", "Se 3.30 -1.90 1.67", "Se 3.30 -1.91 -1.66", "Se -3.30 -1.90 1.67", "Se -3.30 -1.91 -1.66", "Se -4.94 0.96 1.66", "Se -4.95 0.95 -1.66", "W -3.29 1.91 0.00", "Se -1.65 0.95 1.67", "Se -1.66 0.95 -1.68"], "top_of_the_path": ["Pb -0.60 1.56 1.93", "W 3.64 1.68 -0.07", "Se -3.35 3.89 1.84", "Se -3.27 3.67 -1.45", "W 1.25 2.62 0.13", "Se 2.14 0.78 1.77", "Se 1.73 0.82 -1.56", "W -1.73 4.92 0.11", "Se 0.10 4.32 1.77", "Se -0.07 3.94 -1.56", "W 1.63 5.17 -0.07", "W -0.03 -3.80 0.06", "W -1.80 -1.11 0.37", "Se 0.05 -1.99 1.84", "Se -0.10 -1.81 -1.45", "W 1.74 -1.10 0.11", "Se 3.47 -2.01 1.68", "Se 3.31 -1.93 -1.68", "Se -3.57 -2.17 1.78", "Se -3.29 -1.85 -1.54", "Se -5.32 0.85 1.78", "Se -4.89 0.94 -1.54", "W -3.51 1.86 0.37", "Se -2.69 0.35 2.57", "Se -1.47 1.06 -0.81"]}, "run_times": ["relaxation with r²SCAN+rVV10 in our DFT code (3 atoms): 8 s on 8 vCPUs (AMD EPYC).", "starting structures, relaxed by the learned potential PET-MAD-S 1.6 (81 atoms): 38 s on 4 vCPUs (AMD EPYC).", "r²SCAN+rVV10 relaxations in our DFT code, with searches for lower electronic states, 9 runs (81 to 82 atoms): 138 to 660 s each on 16 vCPUs (AMD EPYC).", "a search for resting places and paths, by the learned potential PET-MAD-S 1.6 (82 atoms): 1,232 s on 8 vCPUs (AMD EPYC).", "r²SCAN+rVV10 climbing elastic band in our DFT code, with a search for lower electronic states at its top, 3 runs (82 atoms): 959 to 3,778 s each on 16 vCPUs (AMD EPYC, Intel Xeon).", "single points in our DFT code, with searches for lower electronic states, by r²SCAN+rVV10, rev-vdW-DF2, RPBE, 4 runs (1 to 82 atoms): 247 to 857 s each on 16 vCPUs (AMD EPYC).", "HSE06+rVV10 single point in our DFT code, started from r²SCAN+rVV10's, with searches for lower electronic states, 3 runs (1 to 82 atoms): 20 to 113 s each on one H200.", "single points in our DFT code, with searches for lower electronic states, by r²SCAN+rVV10 (81 atoms): 240 s on 16 vCPUs (AMD EPYC).", "HSE06+rVV10 single point in our DFT code, started from r²SCAN+rVV10's, with searches for lower electronic states (81 atoms): 42 s on one H100.", "r²SCAN+rVV10 relaxation of the solid metal in our DFT code (1 atoms): 16 s on 8 vCPUs (AMD EPYC)."]}